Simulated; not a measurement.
{"formula": "Y3Pt2Ga9", "space_group": "Immm", "property": "Seebeck coefficient against doping and temperature", "of": {"carriers": "holes"}, "method": {"name": "Boltzmann equation at a constant relaxation time, on HSE06's bands with spin–orbit coupling, as our own script fitted them to its levels and r²SCAN's", "program": "The DFT code and BoltzTraP2 26.3.1", "known_error": "In our tests on five undoped semimetals at 300 K, it had the wrong sign in two, and missed the measured coefficients by 8 to 79 μV/K, while it gave another, Fe₂VAl, a false gap of about 1 eV. In later tests with the DFT code on ScAs and WSi₂, whose bands overlap by over 1 eV, it had the right signs, and missed their small coefficients by up to 7 μV/K. Our only test on a doped crystal whose bands overlap by over 0.1 eV in r²SCAN was Cu₃SbSe₄, which is really a semiconductor, and there it missed measured coefficients by up to 370 μV/K."}, "notes": ["Each mass is that of one parabolic band with as many holes and the same conductivity or Seebeck coefficient. Those are of the holes alone, and count the undoped crystal's own among them. The Seebeck mass is null where no such band was found.", "The values without an axis are for grains of all orientations side by side.", "While one sign of carrier conducts, the coefficient depends on how the relaxation time changes with energy, and not on its length. The second set of values has scattering in proportion to the density of states, which in doped crystals missed measurements by more, nearly always falling short, and sometimes had the wrong sign. Among undoped semimetals it had the measured sign in CoSi, NbP, NbAs, TaAs and ScAs, but on r²SCAN's bands not in Fe₂VAl.", "Doping only moves the Fermi level in the static crystal's bands, which is crude at 10²¹ per cm³. Phonon drag and polarons are left out, and whether the crystal can be so doped or so heated isn't calculated."], "caution": "Some of these results are doubtful; see the notes after them.", "structure": {"cell": {"a": 4.184, "b": 9.99, "c": 12.248}, "sites": [["Y", "2a", 0, 0, 0], ["Y", "4i", 0, 0, 0.3233], ["Pt", "4h", 0, 0.2287, 0.5], ["Ga", "2d", 0.5, 0, 0.5], ["Ga", "8l", 0, 0.2794, 0.1292], ["Ga", "8l", 0, 0.3748, 0.3312]], "relaxed_in": "r²SCAN", "starting_structure": "a calculated one from the Materials Project"}, "values": {"seebeck_coefficient_microvolt_per_K": null}, "ground_state": {"method": "r²SCAN", "program": "dft", "energy_above_hull_meV_per_atom": 11, "magnetic_order": "none"}, "notes_on_the_results": {"notes": ["The fit to HSE06's levels misses by more than our check allows. The interpolation misses further points by about 18 meV and puts a band edge 77 meV beyond every calculated level, which is more than our check allows. So the figures are only a guide, and aren't counted as this crystal's values.", "The bands are r²SCAN's, corrected by a fit to HSE06's own levels at 64 k-points. Near the edges the fit misses a point that is left out of it by about 35 meV, on average.", "The bands have an overlap of 1.82 eV, against an overlap of 1.54 eV in r²SCAN with spin–orbit coupling. A narrow gap or an overlap can change much with the method, and these results with it.", "Within 0.3 eV of their top, the valence bands have maxima at a point near k = (0, 0.01, 0.49) (2 valleys) and at a point near k = (0.11, 0.01, 0) (2 valleys, 0.09 eV lower). Here k is in the reciprocal axes of the conventional cell. Valleys with a barrier of under 15 meV between them count as one.", "BoltzTraP2 interpolated the bands from 707 k-points that symmetry leaves distinct, and misses further points in and around the overlap by about 18 meV.", "If the real crystal has a gap, even HSE06 may leave it too narrow or closed, since the structure was relaxed without one, which can move the bonds that set it.", "The undoped crystal's own electrons and holes change the coefficient by 10 μV/K or more up to 10²¹ per cm³ at 300 K, up to 10²¹ at 600 K and up to 10²¹ at 900 K, and the second set's often at heavier doping and lower temperature too. Those values, of which some even have their sign reversed, hang on the overlap, and on giving electrons and holes the same relaxation time.", "The undoped values hang on the overlap, and the coefficient above all on the assumption that electrons and holes have the same relaxation time.", "No doping that was calculated gives the coefficient the carriers' own sign, so they have no power factor."]}, "run_times": {"this_property": ["r²SCAN+SOC single point with band energies, 15 runs (14 atoms, 288 k-points): from 34 s (bands at 10 k-points) to 65 s (bands at 79 k-points) on 16 vCPUs (AMD EPYC), summing to 14 min.", "Gaussian-process model of a hybrid's correction to the bands, 5 runs: 1 to 2 s each on 4 vCPUs, summing to 9 s.", "HSE06+SOC single point with band energies, 9 runs (14 atoms, 24 k-points, bands at 6 k-points, light settings): 4.8 to 6.9 min each on 32 vCPUs (AMD EPYC), summing to 53 min.", "BoltzTraP2, band interpolation and Boltzmann transport (14 atoms, 16 bands, 707 irreducible k-points): 22 s on 4 vCPUs (AMD EPYC).", "BoltzTraP2, band interpolation and search for valleys (14 atoms, 16 bands, 707 irreducible k-points): 17 s on 4 vCPUs (AMD EPYC).", "Together these used 32 vCPU-hours."]}}